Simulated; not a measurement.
{"formula": "CeOSe", "space_group": "P4/nmm", "property": "refractive index and optical absorption", "method": {"name": "r²SCAN with spin–orbit coupling, by independent particles, with the shift that would give HSE06's gap without the coupling, and without excitons, local fields or phonons", "program": "dft"}, "notes": ["Optical spectrum by independent particles, in the DFT code with r²SCAN and spin–orbit coupling, on the structure that r²SCAN relaxed, without excitons, local fields or phonons. Each transition is smeared by 0.1 eV, which limits how well an onset is placed."], "caution": "Some of these results are doubtful; see the notes after them.", "values": {"refractive_index_at_589_nm": null, "onset_of_direct_absorption_at_1_per_μm_eV": null}, "structure": {"origin_choice": 2, "cell": {"a": 3.941, "c": 7.012}, "sites": [["Ce", "2c", 0.25, 0.25, 0.1801], ["O", "2a", 0.75, 0.25, 0], ["Se", "2c", 0.25, 0.25, 0.6334]], "relaxed_in": "r²SCAN", "starting_structure": "a calculated one from the Alexandria database"}, "ground_state": {"method": "r²SCAN", "program": "dft", "energy_above_hull_meV_per_atom": 0, "magnetic_order": "none"}, "notes_on_the_results": {"notes": ["Since the unshifted direct gap with the coupling is so narrow, none of the figures in these notes is given as a value.", "Every transition is moved up by 0.42 eV, which without the coupling would make the least direct gap 0.57 eV, as in HSE06. The coupling narrows r²SCAN's least direct gap by 0.10 eV, to 0.06 eV, which the shift makes 0.48 eV. It narrows r²SCAN's band gap by 0.11 eV, and the same change turns the 0.57 eV in HSE06 into 0.46 eV.", "Averaged over polarisations, absorption reaches 1 per μm (10⁴ cm⁻¹) at 0.48 eV, which is 0.02 eV above the band gap of 0.46 eV, and 10 per μm at 0.85 eV. At 589 nm (2.10 eV) it is 57 per μm.", "The polarisations' onsets lie close together: their spread, from where one reaches 1 per μm to where all do, is 0.07 eV.", "Up to 7 eV, the mean ε₂, smoothed by 0.1 eV, has peaks of 19 at 1.7 eV, 3.0 at 4.2 eV and 8.3 at 6.4 eV.", "With the ions held, the mean permittivity is 21.31 in the static limit, for a long-wave index of 4.62 and a birefringence of 0.731. At 589 nm the mean refractive index is 2.89 (2.81 across c and 3.07 along c), with a birefringence of 0.264. That photon's energy lies above the direct gap, so the index there is the real part of a complex one, and can change fast with the wavelength. The mean index doesn't rise from 656 nm to 486, where it is 3.35 and 2.26, so it has no Abbe number.", "Sunlight (AM1.5G) offers 66.8 mA/cm² above the band gap of 0.46 eV, of which a film 500 nm thick on a mirror, with no reflection at its front, absorbs 66.6. With only the radiative loss of a perfect absorber with that gap, the film's efficiency would be 12.6%.", "Without the coupling, by the same functional and shift, absorption would reach 1 per μm at 0.60 eV, which is 0.03 eV above its band gap of 0.57 eV; the spread between polarisations would be 0.14 eV; at 589 nm the absorption would be 65 per μm and the index 2.70; the film's efficiency would be 17.7%.", "The shift exceeds the unshifted direct gap with the coupling, so the strength of the absorption near the edge is uncertain. With the coupling the unshifted direct gap is under 0.15 eV. In this sum one k-point at so narrow a gap stands for its whole cell of the mesh, or is missed, so the absorption near the edge and the permittivity can be out several times over. r²SCAN misplaces the f levels of Ce, so the transitions from or to them are unreliable.", "The remaining notes are on the crystal's structure and ground state.", "In r²SCAN, a gap as narrow as this crystal's is often half the real one, or less."], "on_the_method": {"known_error": "Our tests don't cover a spectrum that fails its checks."}}, "run_times": {"this_property": ["r²SCAN single point (6 atoms, 96 k-points): 4 s on 4 vCPUs (AMD EPYC).", "HSE06 single point with band energies, 2 runs (6 atoms, 128 k-points): 30 s (bands at 1 k-point) and 41 s (bands at 3 k-points) on 16 vCPUs (AMD EPYC).", "HSE06 single point (6 atoms, 128 k-points): 19 s on 16 vCPUs (AMD EPYC).", "r²SCAN+SOC single point with band energies (6 atoms, 128 k-points, with a search for the band edges over many further k-points): 7 s on 16 vCPUs (AMD EPYC).", "r²SCAN+SOC ground state and band symmetries (6 atoms, 256 k-points): 22 s on 16 vCPUs (Intel Xeon).", "r²SCAN+SOC single point with independent-particle optics (6 atoms, 432 k-points, 27,648-point k-mesh for the optics, 94 empty bands): 15 min on 32 vCPUs (AMD EPYC).", "r²SCAN single point with independent-particle optics (6 atoms, 432 k-points, 27,648-point k-mesh for the optics, 81 bands): 55 s on 16 vCPUs (AMD EPYC).", "r²SCAN single point with independent-particle optics (6 atoms, 294 k-points, 147-point k-mesh for the optics, 81 bands, k·p interpolation between the k-points): 30 s on 4 vCPUs (AMD EPYC).", "Together these used 8.8 vCPU-hours."]}}